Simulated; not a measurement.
{"formula": "K2BaRhO4", "space_group": "I-4m2", "property": "orbital make-up of the electronic states", "method": {"name": "r²SCAN, with Löwdin's projections of the states", "program": "our DFT code", "known_error": "In our tests on 61 crystals, our DFT code and VASP agreed within 0.05 eV on a centre and 1 point on a share nine times in ten, but another choice of orbitals often changes a share by 10 to 60% of itself, and typically moves a centre by 0.1 eV, or by 0.3 for an early metal's d and 0.7 for a metal's p."}, "notes": ["Our DFT code projects the states on free atoms' orbitals, made orthogonal by Löwdin's method, and our own script averages over energy, so counts and shares are approximate.", "A shell's centre is the mean energy of the middle 80% of its filled states, over all its element's atoms, and its marks are the means around their 10% and 90% points. Its count includes its share of the bonds, so a formally empty shell has one too.", "What a shell has below the lowest energy that is counted, as in the 2s bands of N, O and F, is left out, so its count can be short.", "Energies are from the valence-band top, and states are counted down to −12 eV, or −17 for K 3p and Ba 5p. A shell may have gaps between its marks, so its centre is a mean and needn't be a level. Weight in a distant band can pull a mark far out, and the centre too.", "The shares of the highest filled and the lowest empty state are means over any states that are degenerate with them. Those within 0.3 eV can differ, since a flatter band nearby can outweigh that state.", "The rest of the states lies in shells that aren't named, such as most elements' outer s, or in no orbital, as between the atoms. Most metals' empty p shells aren't projected on, so their neighbours' counts and shares take in part of that weight.", "The empty d shell of Ba is projected on for the shares, and not for the counts.", "The d shell of Ba is wide enough to take in part of the neighbours' states, so its weight in the filled states can be too high.", "These states are calculated without spin–orbit coupling, which would split Ba 5p.", "The remaining notes are on the crystal's structure and ground state.", "r²SCAN can choose the wrong magnetic order, or give one to a crystal that really has none."], "caution": "The crystal's structure or ground state is in some doubt; see the notes after the results.", "values": {"filled_shells": {"K 3p": {"electrons_per_atom": 5.9, "centre_eV": -12.66, "lower_mark_eV": -13.0, "upper_mark_eV": -12.4}, "Ba 5p": {"electrons_per_atom": 5.9, "centre_eV": -11.51, "lower_mark_eV": -11.8, "upper_mark_eV": -11.1}, "Rh 4d": {"electrons_per_atom": 7.0, "centre_eV": -3.37, "lower_mark_eV": -5.3, "upper_mark_eV": -0.5}, "O 2p": {"electrons_per_atom": 5.0, "centre_eV": -2.14, "lower_mark_eV": -4.7, "upper_mark_eV": -0.6}}, "shares_within_0.3_eV_of_the_valence_band_top_percent": {"O 2p": 59, "Rh 4d": 34, "Ba 5d": 2, "the rest": 4}, "shares_within_0.3_eV_of_the_conduction_band_bottom_percent": {"Rh 4d": 49, "O 2p": 45, "Ba 5d": 3, "the rest": 3}, "shares_of_the_highest_filled_state_percent": {"O 2p": 64, "Rh 4d": 32, "Ba 5d": 1, "the rest": 3}, "shares_of_the_lowest_empty_state_percent": {"Rh 4d": 50, "O 2p": 40, "Ba 5d": 5, "the rest": 4}}, "structure": {"cell": {"a": 6.308, "c": 6.986}, "sites": [["K", "2a", 0, 0, 0], ["K", "2c", 0, 0.5, 0.25], ["Ba", "2b", 0, 0, 0.5], ["Rh", "2d", 0, 0.5, 0.75], ["O", "8h", 0.2871, 0.7871, 0.25]], "relaxed_in": "r²SCAN", "starting_structure": "a calculated one from the Alexandria database"}, "ground_state": {"method": "r²SCAN", "program": "our DFT code", "energy_above_hull_meV_per_atom": 7, "magnetic_order": "antiferromagnetic"}, "notes_on_the_results": {"notes": ["The highest energy at which K 3p holds most of the states is −12.39 eV, and the next band begins 0.65 eV above that. The highest energy at which Ba 5p holds most of the states is −11.24 eV, and the next band begins 5.65 eV above that.", "The remaining notes are on the crystal's structure and ground state.", "Without a U, the gap in r²SCAN of a compound with moments on an open d shell can be several times too narrow.", "The ground state leaves out spin–orbit coupling, which is strong on Rh, and can change or remove the moments, and with them the order and any gap."]}, "run_times": {"this_property": ["Our DFT code, r²SCAN single point with density of states, 2 runs (16 atoms, 4×4×4 k-mesh, 648-point k-mesh for the density of states, spin-polarised): 31 to 47 s each on 16 vCPUs (Intel Xeon).", "Of these, the runs added for the analysis of the shells (methods run: r²SCAN) used 8.3 vCPU-minutes.", "Of these, the runs added for the analysis of the band edges (methods run: r²SCAN) used 13 vCPU-minutes.", "A calculation may also rest on runs that weren't added for it."]}}